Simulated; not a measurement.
{"formula": "YScCmSbO7", "space_group": "Imma", "property": "relaxed structure and formation energy", "method": {"name": "r²SCAN", "program": "dft", "known_error": "On compounds of Pa to Cm in our tests, with or without rVV10, it missed over 50 measured formation enthalpies by 0.07 to 0.08 eV per atom and 147 volumes by 2.2% on average."}, "notes": ["DFT took every step of the relaxation. No distortion of lower symmetry was looked for, except any that an order of spins or orbitals brings, so the crystal may be unstable against one.", "The values with spin–orbit coupling rest on a further run, with no atom moved and the spins started along c. All the others leave it out. With Pa to Cm we haven't tested the coupling's effect on the formation energy against measurement, and it can differ much between functionals and between programs.", "The hull is built from a list of measured and predicted phases of these elements, in the same method. Most of those were relaxed by a learned potential and then loosely by DFT, which in a few left the potential's cell as it was.", "In our tests the cohesive energies of 22 transition metals missed by 0.4 eV per atom on average, and a compound carries its elements' errors in proportion.", "In our tests the cohesive energies of Th to Cm missed by up to 1 eV per atom.", "The density takes Cm's mass number as 247.", "A label such as O1 counts that element's sites, in the structure's order.", "Our list of phases has no other structure of this formula, so none was compared.", "Nearly all the compounds of Cm from which the hull is built are copies of like elements' compounds, so a missing competing phase is likelier than usual.", "Curium has no stable isotope, so this crystal is radioactive.", "The gap in r²SCAN is typically 20 to 30% too narrow, by our tests.", "With spin–orbit coupling a gap in r²SCAN is usually too narrow, so it needn't be nearer the real one than the gap without.", "r²SCAN can choose the wrong magnetic order, or give one to a crystal that really has none."], "values": {"formation_energy_eV_per_atom": -3.157, "energy_above_hull_meV_per_atom": 0, "cohesive_energy_eV_per_atom": 6.28, "band_gap_eV": 2.9, "gap_is_direct": false, "least_direct_gap_eV": 3.17, "density_g_per_cm3": 7.17, "volume_Å3_per_atom": 12.93, "magnetic_order": "antiferromagnetic", "kind_of_order_is_decided_in_this_method": true, "net_moment_μB_per_formula_unit": 0.0, "formation_energy_with_spin_orbit_eV_per_atom": -3.145, "band_gap_with_spin_orbit_eV": 2.58, "dimensions_of_bonding": 3, "is_polar": false, "nearest_neighbours_Å": {"Sb–O": 1.97, "Sc–O": 2.09, "Y–O": 2.19, "Cm–O": 2.34}, "neighbours": {"Y": "8 O (2 at 2.19, 4 at 2.47 and 2 at 2.63 Å, the nearest two 180° apart)", "Sc": "6 O (2 at 2.09 and 4 at 2.12 Å) [ScO₆ octahedron, angles 79 to 101°]", "Cm": "8 O (2 at 2.34, 2 at 2.46 and 4 at 2.59 Å) [distorted CmO₈ cube]", "Sb": "6 O (4 at 1.97 and 2 at 2.00 Å) [SbO₆ octahedron, angles 82 to 98°]", "O1": "2 Y at 2.19 Å and 2 Cm at 2.34 Å", "O2": "2 Sb at 2.00 Å (138° apart) and 2 Y at 2.63 Å", "O3": "2 Sc at 2.09 Å (123° apart) and 2 Cm at 2.46 Å", "O4": "1 Sb at 1.97 Å, 1 Sc at 2.12 Å (Sb–O–Sc 129°), 1 Y at 2.47 Å and 1 Cm at 2.59 Å"}, "shortest_distances_of_other_pairs_Å": {"Y–Y": 3.68, "Sc–Sc": 3.68, "Cm–Sb": 3.68, "Y–Cm": 3.69, "Y–Sb": 3.69, "Sc–Cm": 3.69, "Sc–Sb": 3.69, "Y–Sc": 3.72, "Cm–Cm": 3.72, "Sb–Sb": 3.72}, "lowest_mixture_of_other_formulas": [{"formula": "Y2ScSbO7", "space_group": "Imma", "share_of_atoms": 0.5, "formation_energy_eV_per_atom": -3.223, "structure_is_by_analogy": true}, {"formula": "Cm3SbO7", "space_group": "Cmcm", "share_of_atoms": 0.25, "formation_energy_eV_per_atom": -3.004, "structure_is_by_analogy": true}, {"formula": "CmSbO4", "space_group": "P2_1/c", "share_of_atoms": 0.136, "formation_energy_eV_per_atom": -2.48, "structure_is_by_analogy": true}, {"formula": "Sc2O3", "space_group": "Ia-3", "share_of_atoms": 0.114, "formation_energy_eV_per_atom": -3.857, "structure_is_from": "the Materials Project"}], "energy_above_that_mixture_meV_per_atom": -17}, "structure": {"cell": {"a": 7.355, "b": 7.441, "c": 10.399}, "sites": [["Y", "4c", 0.25, 0.25, 0.25], ["Sc", "4d", 0.25, 0.25, 0.75], ["Cm", "4a", 0, 0, 0], ["Sb", "4b", 0, 0, 0.5], ["O", "4e", 0, 0.25, 0.1359], ["O", "4e", 0, 0.25, 0.4305], ["O", "4e", 0, 0.25, 0.8453], ["O", "16j", 0.1974, 0.0293, 0.6263]], "relaxed_in": "r²SCAN", "before_relaxation": {"source": "a guess, made by putting other elements into another crystal's structure, with its cell estimated from like compounds, by learned potentials and a fit to DFT's volumes", "space_group": "Imma", "cell": {"a": 7.348, "b": 7.429, "c": 10.398}, "sites": [["Y", "4c", 0.25, 0.25, 0.25], ["Sc", "4d", 0.25, 0.25, 0.75], ["Cm", "4a", 0, 0, 0], ["Sb", "4b", 0, 0, 0.5], ["O", "4e", 0, 0.25, 0.1321], ["O", "4e", 0, 0.25, 0.4297], ["O", "4e", 0, 0.25, 0.8484], ["O", "16j", 0.199, 0.0286, 0.6259]]}}, "notes_on_the_results": {"notes": ["Through its 8 O, Y shares edges with 2 Y, 2 Sc, 4 Cm and 4 Sb. Through its 6 O, Sc shares edges with 2 Y and 4 Cm, and corners with 2 Sc (Sc–O–Sc 123°) and 4 Sb. Through its 8 O, Cm shares edges with 4 Y, 4 Sc, 2 Cm and 2 Sb. Through its 6 O, Sb shares edges with 4 Y and 2 Cm, and corners with 4 Sc and 2 Sb (Sb–O–Sb 138°).", "The formation energy is relative to hcp Y (ferromagnetic in r²SCAN, unlike the real metal; the moments lower that metal by about 40 meV per Y atom), hcp Sc (ferromagnetic in r²SCAN, unlike the real metal; the moments lower that metal by about 40 meV per Sc atom), antiferromagnetic distorted double hcp Cm, rhombohedral Sb and O₂ molecules.", "The relaxed crystal is itself among the listed phases, one built by analogy with a form of GdYScSbO₇.", "The band gap is indirect, from the zone-boundary point k = (0.5, 0.5, 0) to Γ. The least direct gap lies at Γ. Here k is in the reciprocal axes of the conventional cell."]}, "run_times": {"relaxation_and_ground_state": ["r²SCAN single point, 6 runs (22 atoms, spin-polarised): from 31 s (3×3×3 k-mesh, light settings) to 64 s (4×4×4 k-mesh, light settings) on 4 vCPUs (Intel Xeon), summing to 4.3 min.", "r²SCAN single point, 9 runs (spin-polarised): from 19 s to 56 s (both of those: 44 atoms, 24 k-points, light settings) on 16 vCPUs, summing to 5.0 min.", "r²SCAN relaxation (22 atoms, 3×3×3 k-mesh, spin-polarised, 7 steps): 44 s on 16 vCPUs (AMD EPYC).", "r²SCAN single point with band energies, 3 runs (22 atoms, spin-polarised): from 20 s (3×3×3 k-mesh, bands at 13 k-points) to 63 s (5×5×5 k-mesh, bands at 13 k-points) on 16 vCPUs, summing to 2.2 min.", "r²SCAN+SOC single point with band energies, 2 runs (22 atoms, 3×3×3 k-mesh): 1.9 min (bands at 13 k-points) and 6.7 min (with a search for the band edges over many further k-points) on 16 vCPUs.", "Together these used 4.7 vCPU-hours."]}}